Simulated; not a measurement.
{"material": "amorphous SiO₂/largely crystalline HfO₂ with an oxide layer of 75% Ca and 25% Zr", "family": "dipole layers between amorphous silica and largely crystalline hafnia", "design": {"dopant": "Ca", "codopant": "Zr", "share": 25}, "added_cations_1e14_per_cm2": {"Ca": 5.44, "Zr": 1.81}, "method": "Learned potentials made this structure. NEP89 quenched the two films, and PET-MAD relaxed them, and then, with every mass set to 25 u, melted the middle of the stack at 5000 K, held it at 3200 K for 4.5 ps, cooled it to 1400 K in 9 ps and then to 100 K, and relaxed it. r²SCAN at 500 eV (PAW, Γ point, dipole correction) then relaxed it for up to 12 steps, towards 0.12 eV/Å. Atoms tagged 0 stayed where the potentials put them, and those tagged 2 moved as one body. The undoped stacks' and crystalline oxides' values were calculated beforehand in the DFT code, with the same PAW files. A threshold shift is the vacuum step of a blank, which is the same stack with a layer of HfO₂, less this stack's.", "check_against_measurements": "This method missed its check: for six elements, differences between mean shifts were 0.32 V off, where 0.25 was allowed and predicting no change gives 0.44. That supports a large change's direction, and not its size. The other quantities are unchecked. No measured shift was compared for Ca. No measured shift was compared for Zr.", "limits": "There is no silicon channel, gate metal or fixed charge, and the layer was put at the interface by hand. The potentials have no explicit long-range electrostatics. PET-MAD's energies favour large dipoles more than r²SCAN's do, so it probably exaggerates differences between layers. The slab's free faces can set its gap. The melt's height is fixed by an assumed volume for each oxide, which the added thickness mostly repeats.", "note": "This is one small glass. Its step scatters from glass to glass by 0.6 to 1.2 V, depending on the layer, so only the mean of many is a prediction. A state's shares are as the DFT code divides it among the atoms, and another division would give other shares.", "zero_of_the_shifts": "The blank only adds HfO₂ to HfO₂, which should shift nothing, yet its vacuum step lies 0.26 ± 0.05 V from that of the stack with no layer, for an unknown cause. So the zero of these shifts is unsure by about that much, and those from the blank were mostly more negative than the measured ones.", "threshold_shift_of_all_cells_V": {"mean": -0.646, "standard_error": 0.07, "cells": 127, "mean_from_the_stack_with_no_layer": -0.382}, "r2SCAN": {"vacuum_step_hafnia_less_silica_eV": -1.307, "slab_gap_eV": 4.179, "highest_filled_state_shares": {"Si": 0.0, "O": 0.94, "Hf": 0.04, "Ca": 0.01, "Zr": 0.01}, "lowest_empty_state_shares": {"Si": 0.0, "O": 0.43, "Hf": 0.55, "Ca": 0.02, "Zr": 0.0}, "threshold_shift_V": -0.294, "largest_force_left_eV_per_angstrom": 0.063, "dopants": {"Ca": {"effective_coordination_number": 5.64, "oxygen_bond_angstrom": 2.375, "share_of_its_oxygens_on_Si": 0.24, "share_of_its_oxygens_on_Hf": 0.79}, "Zr": {"effective_coordination_number": 5.04, "oxygen_bond_angstrom": 2.063, "share_of_its_oxygens_on_Si": 0.55, "share_of_its_oxygens_on_Hf": 0.45}}, "Si_O_Si_bridges": 43, "oxygens_on_one_Si": 10, "O_O_bonds": 0}, "structure_from_the_learned_potentials": {"cell_angstrom": [10.5, 10.5, 28.0], "elements": "Si Si Si Si O Si O O O O O O O O Si O Si O O O O Si Si O Si O Si Si O Si O Si O O Si O O Si Si O Si O O O Si O Si O O O O O O O O Si O O O Si O O O O O O Si O O O Si O O O O Hf Hf Hf O O Hf O Hf O Hf O O Hf O O Hf Hf O O Hf Hf O O Hf Hf O O O O Hf O O Hf O Hf O O Hf O O O O O O O Hf O O O O Hf Hf O O O O O Hf Hf O O O O O O O O Hf Hf O Ca Zr Ca O O Ca O Ca Zr O Ca O Ca O O O O", "tags": "101101010100101010011001100100000010100100011100110111110010110101011110122222222111122111122121111111221112212121212212111211212211122212122222111111111111111111", "positions_angstrom": [[5.519, 10.369, 11.463], [0.029, 0.477, 6.058], [5.373, 2.701, 11.787], [1.871, 0.45, 9.729], [0.359, 4.674, 5.419], [8.471, 2.994, 11.333], [9.82, 3.483, 7.441], [9.253, 1.527, 11.477], [0.684, 6.24, 7.629], [7.082, 0.174, 11.722], [0.181, 1.954, 5.407], [3.672, 9.9, 7.71], [9.985, 7.582, 9.91], [10.15, 7.222, 5.43], [4.386, 4.041, 9.319], [7.643, 7.976, 5.508], [10.295, 6.21, 9.027], [6.54, 6.491, 7.306], [8.519, 3.264, 5.138], [5.375, 10.317, 9.85], [6.642, 5.315, 13.807], [5.299, 6.483, 8.318], [2.772, 0.63, 7.109], [4.749, 3.853, 12.733], [8.534, 0.111, 11.1], [7.267, 3.893, 7.36], [9.726, 9.904, 8.579], [1.849, 4.876, 11.088], [4.418, 3.445, 7.81], [9.18, 8.419, 5.935], [9.658, 9.838, 5.259], [4.358, 3.107, 6.239], [4.987, 6.878, 5.227], [2.139, 1.494, 8.337], [1.388, 6.962, 13.28], [1.559, 10.446, 6.267], [5.194, 9.102, 12.356], [0.732, 6.16, 5.999], [6.57, 6.749, 5.718], [4.971, 7.924, 9.05], [3.713, 6.039, 5.89], [9.44, 8.628, 7.554], [3.912, 6.239, 7.494], [4.936, 2.864, 10.254], [4.253, 9.387, 9.13], [2.288, 6.064, 12.212], [8.556, 4.02, 8.315], [9.779, 0.637, 7.503], [4.873, 1.201, 12.206], [0.531, 7.949, 12.372], [2.232, 6.563, 5.497], [1.526, 3.683, 12.096], [5.438, 5.308, 9.409], [8.574, 6.783, 12.064], [8.404, 3.257, 9.728], [9.666, 7.808, 11.503], [7.074, 5.351, 5.067], [8.817, 5.601, 8.638], [9.151, 4.09, 12.261], [9.993, 3.36, 5.83], [0.595, 5.33, 10.145], [1.732, 1.251, 11.076], [3.708, 4.437, 5.542], [0.573, 10.017, 9.417], [3.584, 1.677, 6.15], [6.965, 2.83, 11.893], [7.146, 3.866, 5.736], [3.015, 4.575, 9.99], [2.949, 9.722, 10.036], [8.474, 10.206, 9.547], [5.323, 4.457, 14.157], [5.812, 2.971, 5.506], [1.916, 1.044, 16.744], [0.788, 6.577, 22.88], [7.792, 6.577, 22.873], [4.291, 10.458, 21.402], [6.04, 2.623, 22.503], [7.791, 10.46, 21.404], [6.041, 4.093, 21.11], [9.543, 6.622, 20.917], [9.54, 2.622, 22.509], [7.702, 0.783, 14.639], [3.814, 7.063, 16.012], [3.9, 2.438, 18.111], [1.946, 9.756, 15.53], [6.042, 6.621, 20.917], [9.542, 4.094, 21.118], [3.802, 2.014, 15.953], [2.65, 6.064, 17.324], [4.372, 4.935, 19.219], [7.498, 2.217, 15.894], [7.791, 5.208, 21.4], [7.787, 3.77, 22.93], [0.958, 5.439, 19.3], [0.791, 5.21, 21.405], [6.238, 5.035, 18.382], [6.728, 3.091, 18.028], [4.144, 5.436, 14.705], [0.39, 2.74, 16.521], [2.378, 1.087, 18.783], [0.349, 5.92, 14.017], [5.472, 8.065, 15.1], [2.538, 1.374, 20.92], [2.54, 9.346, 21.119], [9.454, 9.776, 17.935], [0.786, 10.347, 19.179], [0.045, 9.626, 16.302], [0.789, 10.46, 21.405], [6.043, 1.37, 20.92], [7.109, 7.517, 16.19], [2.537, 6.625, 20.922], [7.718, 0.385, 19.127], [4.291, 5.209, 21.401], [5.444, 6.403, 17.104], [4.292, 6.575, 22.875], [7.9, 6.085, 17.324], [9.54, 9.345, 21.114], [4.292, 3.768, 22.928], [4.24, 0.133, 19.256], [6.042, 9.343, 21.113], [5.864, 1.231, 18.647], [5.759, 1.047, 16.657], [7.988, 4.955, 19.409], [0.79, 1.328, 22.88], [8.389, 3.817, 15.143], [9.579, 5.942, 18.539], [2.541, 2.622, 22.505], [7.849, 9.158, 16.918], [7.789, 9.019, 22.93], [0.788, 9.02, 22.931], [2.976, 2.343, 14.116], [2.351, 3.612, 16.423], [2.561, 4.363, 18.359], [2.54, 7.873, 22.507], [4.291, 9.017, 22.929], [0.791, 3.77, 22.933], [10.049, 7.878, 18.364], [7.791, 1.328, 22.879], [2.905, 8.629, 16.94], [4.29, 1.326, 22.874], [2.541, 4.095, 21.116], [9.54, 1.374, 20.923], [6.041, 7.871, 22.503], [9.54, 7.872, 22.503], [9.188, 9.355, 11.881], [2.122, 4.431, 14.254], [8.829, 5.286, 13.838], [6.432, 7.334, 12.858], [2.272, 7.716, 14.447], [9.218, 1.589, 17.06], [9.32, 9.704, 14.382], [0.398, 2.775, 14.563], [1.916, 7.746, 18.844], [1.424, 1.778, 13.016], [3.698, 0.162, 15.194], [5.665, 10.237, 14.436], [8.252, 7.354, 14.596], [9.03, 2.679, 19.109], [10.07, 4.35, 17.381], [1.211, 2.724, 18.7], [5.535, 3.2, 15.212], [0.979, 10.498, 13.881]]}, "structure_after_r2SCAN": {"cell_angstrom": [10.5, 10.5, 28.0], "elements": "Si Si Si Si O Si O O O O O O O O Si O Si O O O O Si Si O Si O Si Si O Si O Si O O Si O O Si Si O Si O O O Si O Si O O O O O O O O Si O O O Si O O O O O O Si O O O Si O O O O Hf Hf Hf O O Hf O Hf O Hf O O Hf O O Hf Hf O O Hf Hf O O Hf Hf O O O O Hf O O Hf O Hf O O Hf O O O O O O O Hf O O O O Hf Hf O O O O O Hf Hf O O O O O O O O Hf Hf O Ca Zr Ca O O Ca O Ca Zr O Ca O Ca O O O O", "tags": "101101010100101010011001100100000010100100011100110111110010110101011110122222222111122111122121111111221112212121212212111211212211122212122222111111111111111111", "positions_angstrom": [[5.552, 10.267, 11.416], [0.029, 0.477, 6.058], [5.435, 2.604, 11.716], [1.879, 0.428, 9.689], [0.359, 4.674, 5.419], [8.519, 2.91, 11.278], [9.82, 3.483, 7.441], [9.282, 1.446, 11.43], [0.684, 6.24, 7.629], [7.117, 0.008, 11.76], [0.181, 1.954, 5.407], [3.672, 9.9, 7.71], [10.08, 7.554, 9.883], [10.15, 7.222, 5.43], [4.428, 4.016, 9.311], [7.643, 7.976, 5.508], [10.318, 6.168, 9.023], [6.54, 6.491, 7.306], [8.519, 3.264, 5.138], [5.428, 10.29, 9.802], [6.76, 5.216, 13.728], [5.299, 6.483, 8.318], [2.772, 0.63, 7.109], [4.838, 3.779, 12.646], [8.56, 0.029, 11.113], [7.267, 3.893, 7.36], [9.726, 9.904, 8.579], [1.878, 4.8, 11.037], [4.418, 3.445, 7.81], [9.18, 8.419, 5.935], [9.658, 9.838, 5.259], [4.358, 3.107, 6.239], [4.987, 6.878, 5.227], [2.139, 1.494, 8.337], [1.483, 6.848, 13.217], [1.559, 10.446, 6.267], [5.201, 8.969, 12.251], [0.732, 6.16, 5.999], [6.57, 6.749, 5.718], [4.966, 7.911, 9.052], [3.713, 6.039, 5.89], [9.44, 8.628, 7.554], [3.912, 6.239, 7.494], [5.015, 2.812, 10.189], [4.268, 9.38, 9.12], [2.36, 6.011, 12.102], [8.556, 4.02, 8.315], [9.779, 0.637, 7.503], [4.919, 1.112, 12.127], [0.559, 7.852, 12.393], [2.232, 6.563, 5.497], [1.596, 3.621, 12.065], [5.456, 5.302, 9.405], [8.614, 6.71, 11.952], [8.407, 3.202, 9.688], [9.727, 7.741, 11.466], [7.074, 5.351, 5.067], [8.817, 5.601, 8.638], [9.233, 4.016, 12.156], [9.993, 3.36, 5.83], [0.607, 5.248, 10.113], [1.714, 1.246, 11.01], [3.708, 4.437, 5.542], [0.597, 9.979, 9.377], [3.584, 1.677, 6.15], [7.027, 2.708, 11.858], [7.146, 3.866, 5.736], [3.04, 4.508, 9.947], [2.978, 9.729, 10.039], [8.473, 10.157, 9.551], [5.459, 4.332, 14.063], [5.812, 2.971, 5.506], [2.147, 0.84, 16.567], [1.047, 6.274, 22.671], [8.051, 6.274, 22.664], [4.55, 10.155, 21.193], [6.299, 2.319, 22.294], [8.05, 10.157, 21.195], [6.3, 3.79, 20.901], [9.802, 6.318, 20.708], [9.799, 2.319, 22.3], [7.952, 0.64, 14.474], [4.038, 6.907, 15.925], [4.151, 2.17, 17.942], [2.173, 9.562, 15.347], [6.301, 6.318, 20.708], [9.8, 3.79, 20.909], [4.005, 1.829, 15.774], [2.888, 5.874, 17.214], [4.628, 4.658, 19.028], [7.722, 2.047, 15.744], [8.05, 4.905, 21.19], [8.046, 3.467, 22.721], [1.183, 5.178, 19.113], [1.05, 4.907, 21.196], [6.49, 4.814, 18.202], [6.964, 2.852, 17.84], [4.28, 5.291, 14.632], [0.638, 2.492, 16.41], [2.639, 0.82, 18.586], [0.482, 5.787, 13.965], [5.674, 7.888, 14.956], [2.796, 1.07, 20.711], [2.799, 9.043, 20.91], [9.69, 9.54, 17.787], [1.054, 10.061, 18.986], [0.299, 9.422, 16.175], [1.048, 10.157, 21.196], [6.302, 1.067, 20.71], [7.305, 7.329, 16.052], [2.796, 6.321, 20.712], [7.966, 0.105, 18.934], [4.55, 4.906, 21.192], [5.657, 6.251, 17.0], [4.551, 6.272, 22.666], [8.112, 5.885, 17.172], [9.799, 9.041, 20.904], [4.55, 3.464, 22.719], [4.5, -0.144, 19.052], [6.3, 9.039, 20.904], [6.095, 0.978, 18.439], [5.998, 0.828, 16.452], [8.24, 4.67, 19.207], [1.049, 1.024, 22.671], [8.498, 3.697, 15.009], [9.81, 5.7, 18.359], [2.8, 2.319, 22.296], [8.108, 8.969, 16.697], [8.048, 8.716, 22.721], [1.046, 8.717, 22.722], [3.117, 2.22, 13.994], [2.576, 3.415, 16.299], [2.796, 4.14, 18.214], [2.798, 7.569, 22.298], [4.55, 8.714, 22.72], [1.05, 3.467, 22.724], [10.263, 7.636, 18.182], [8.05, 1.024, 22.67], [3.134, 8.485, 16.818], [4.549, 1.022, 22.665], [2.8, 3.792, 20.907], [9.799, 1.07, 20.714], [6.3, 7.568, 22.294], [9.799, 7.568, 22.294], [9.283, 9.29, 11.845], [2.263, 4.317, 14.183], [8.954, 5.172, 13.756], [6.471, 7.183, 12.696], [2.421, 7.582, 14.346], [9.442, 1.374, 16.892], [9.513, 9.495, 14.316], [0.522, 2.668, 14.474], [2.126, 7.549, 18.678], [1.525, 1.676, 12.956], [3.916, -0.009, 14.991], [5.922, 10.062, 14.337], [8.452, 7.181, 14.481], [9.258, 2.432, 18.936], [10.282, 4.098, 17.219], [1.463, 2.462, 18.556], [5.699, 3.053, 15.082], [1.142, 10.373, 13.782]]}, "run_times": ["melt and quench of 2 cells with the learned potential PET-MAD, 64 runs (162 atoms): 1,955 to 5,903 s each on 4 vCPUs (AMD EPYC, Intel Xeon).", "r²SCAN relaxation, 127 runs (162 atoms): 81 to 926 s each on 16 vCPUs (AMD EPYC, Intel Xeon).", "HSE06 single point, 4 runs (162 atoms): 489 to 983 s each on 16 vCPUs (AMD EPYC, Intel Xeon)."]}